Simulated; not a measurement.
{"material": "amorphous SiO₂/largely crystalline HfO₂ with an oxide layer of 50% Pr and 50% Zr", "family": "dipole layers between amorphous silica and largely crystalline hafnia", "design": {"dopant": "Zr", "codopant": "Pr", "share": 50}, "added_cations_1e14_per_cm2": {"Pr": 3.63, "Zr": 3.63}, "method": "Learned potentials made this structure. NEP89 quenched the two films, and PET-MAD relaxed them, and then, with every mass set to 25 u, melted the middle of the stack at 5000 K, held it at 3200 K for 4.5 ps, cooled it to 1400 K in 9 ps and then to 100 K, and relaxed it. r²SCAN in our DFT code at 500 eV (PAW, Γ point, dipole correction) then relaxed it for up to 12 steps, towards 0.12 eV/Å. Atoms tagged 0 stayed where the potentials put them, and those tagged 2 moved as one body. The undoped stacks' and crystalline oxides' values were calculated beforehand in our DFT code, with the same PAW files. A threshold shift is the vacuum step of a blank, which is the same stack with a layer of HfO₂, less this stack's. The learned potential is poor for open 4f shells, so it melted La in place of Pr, and only the DFT relaxation tells the two apart. There Pr is trivalent, with its 4f electrons held in the core, so their levels are left out of the gap.", "check_against_measurements": "This method missed its check: for six elements, differences between mean shifts were 0.32 V off, where 0.25 was allowed and predicting no change gives 0.44. That supports a large change's direction, and not its size. The other quantities are unchecked. No measured shift was compared for Pr. No measured shift was compared for Zr.", "limits": "There is no silicon channel, gate metal or fixed charge, and the layer was put at the interface by hand. The potentials have no explicit long-range electrostatics. PET-MAD's energies favour large dipoles more than r²SCAN's do, so it probably exaggerates differences between layers. The slab's free faces can set its gap. The melt's height is fixed by an assumed volume for each oxide, which the added thickness mostly repeats.", "note": "This is one small glass. Its step scatters from glass to glass by 0.6 to 1.2 V, depending on the layer, so only the mean of many is a prediction. A state's shares are as our DFT code divides it among the atoms, and another division would give other shares.", "caution": "Some of these results are doubtful; see the notes after them.", "zero_of_the_shifts": "The blank only adds HfO₂ to HfO₂, which should shift nothing, yet its vacuum step lies 0.26 ± 0.05 V from that of the stack with no layer, for an unknown cause. So the zero of these shifts is unsure by about that much, and those from the blank were mostly more negative than the measured ones.", "threshold_shift_of_all_cells_V": {"mean": -0.477, "standard_error": 0.066, "cells": 127, "mean_from_the_stack_with_no_layer": -0.214}, "r2SCAN": {"vacuum_step_hafnia_less_silica_eV": -0.889, "slab_gap_eV": 4.411, "highest_filled_state_shares": {"O": 0.96, "Si": 0.0, "Hf": 0.04, "Zr": 0.0, "Pr": 0.0}, "lowest_empty_state_shares": {"O": 0.39, "Si": 0.03, "Hf": 0.08, "Zr": 0.33, "Pr": 0.17}, "threshold_shift_V": 0.141, "largest_force_left_eV_per_angstrom": 0.519, "dopants": {"Pr": {"effective_coordination_number": 5.82, "oxygen_bond_angstrom": 2.425, "share_of_its_oxygens_on_Si": 0.32, "share_of_its_oxygens_on_Hf": 0.5}, "Zr": {"effective_coordination_number": 4.71, "oxygen_bond_angstrom": 2.064, "share_of_its_oxygens_on_Si": 0.42, "share_of_its_oxygens_on_Hf": 0.37}}, "Si_O_Si_bridges": 42, "oxygens_on_one_Si": 12, "O_O_bonds": 0}, "structure_from_the_learned_potentials": {"cell_angstrom": [10.5, 10.5, 29.0], "elements": "O Si Si O Si Si O O O O O O O O Si Si O Si O O Si O Si O O O O O O O O O Si Si Si Si O Si O O O O O O O O O Si Si Si O O Si O Si Si Si O O Si O Si O O O O O O O O Si O O O O Hf O Hf Hf O O Hf O O Hf O O O O O O O O O Hf O O O O Hf Hf O Hf Hf Hf O O Hf O Hf O O Hf Hf Hf O Hf O Hf Hf O Hf O O O O O O O O O O O O Hf O O Hf O O Hf Hf O O O O O O O Zr Pr O O Zr O Pr O Pr Pr Zr O O O Zr O O", "tags": "0011110101001001111010101000011110000011100111111000010001011110000010012121122121112112222211121212122112222122222112121111111221211112222112121111111111111111111111", "positions_angstrom": [[3.792, 8.636, 7.598], [7.759, 6.128, 5.865], [9.004, 2.349, 9.351], [6.2, 9.208, 12.386], [0.596, 8.436, 9.011], [9.844, 0.115, 11.073], [2.529, 9.743, 5.668], [4.132, 5.114, 9.789], [0.84, 8.974, 7.472], [10.037, 7.228, 8.911], [9.82, 1.981, 8.0], [0.315, 0.647, 5.98], [1.994, 8.082, 9.761], [5.934, 2.507, 5.574], [5.158, 8.145, 8.339], [2.433, 3.036, 11.424], [8.675, 4.919, 12.08], [3.148, 1.131, 9.052], [5.965, 0.264, 10.292], [5.305, 6.587, 7.956], [1.056, 1.128, 13.368], [7.894, 6.068, 7.476], [4.934, 4.808, 11.164], [7.062, 10.428, 5.528], [8.135, 6.145, 9.888], [6.581, 5.103, 5.416], [7.075, 1.338, 7.726], [5.059, 8.904, 5.291], [7.426, 7.683, 5.456], [4.745, 8.296, 9.894], [3.202, 8.627, 12.093], [7.449, 2.092, 9.815], [7.965, 4.72, 10.666], [0.003, 4.905, 6.003], [1.467, 10.311, 6.753], [2.9, 5.617, 5.798], [6.392, 8.9, 7.596], [5.436, 4.038, 5.882], [3.88, 3.754, 11.925], [5.123, 5.943, 12.259], [8.967, 3.998, 9.513], [0.161, 3.307, 5.85], [8.515, 2.015, 5.677], [6.413, 4.256, 10.732], [2.22, 1.798, 12.456], [9.862, 1.636, 10.527], [2.719, 2.448, 9.916], [6.714, 0.123, 11.762], [6.162, 1.294, 9.05], [7.073, 1.446, 6.108], [10.377, 5.223, 7.602], [4.625, 1.343, 8.306], [3.629, 8.592, 5.962], [7.25, 7.406, 14.155], [6.535, 8.962, 5.957], [9.963, 1.967, 6.38], [4.356, 5.309, 8.221], [0.695, 0.946, 19.696], [9.2, 5.596, 5.282], [2.417, 4.724, 16.783], [3.146, 10.392, 10.07], [3.28, 8.824, 10.519], [10.35, 9.584, 9.946], [1.372, 5.433, 5.33], [4.016, 4.548, 5.21], [2.956, 5.472, 7.423], [5.168, 4.098, 7.497], [2.117, 0.875, 7.827], [0.226, 0.036, 12.426], [3.246, 7.139, 5.39], [9.157, 5.873, 8.455], [0.77, 1.624, 16.639], [4.301, 7.408, 23.79], [4.316, 9.516, 20.056], [0.804, 10.222, 23.745], [6.186, 10.408, 19.593], [2.272, 8.895, 18.006], [0.803, 3.602, 22.255], [4.304, 8.854, 22.268], [3.696, 4.582, 15.876], [6.055, 5.017, 21.773], [2.655, 5.235, 19.673], [6.466, 4.309, 17.844], [6.621, 6.936, 16.999], [4.302, 3.602, 22.257], [5.821, 3.897, 14.369], [10.355, 6.974, 12.818], [6.055, 10.267, 21.783], [0.802, 4.968, 23.73], [7.8, 10.222, 23.744], [7.805, 4.969, 23.73], [2.553, 5.016, 21.774], [7.78, 3.716, 20.043], [0.789, 7.729, 15.868], [2.431, 10.115, 19.595], [7.8, 2.164, 23.786], [1.023, 4.259, 16.184], [7.8, 7.409, 23.788], [7.835, 2.494, 16.057], [6.052, 6.264, 23.36], [7.828, 7.728, 18.376], [4.301, 2.162, 23.788], [0.803, 8.856, 22.27], [9.986, 3.004, 15.799], [7.485, 2.596, 18.226], [2.553, 2.487, 21.972], [9.553, 7.741, 21.978], [7.803, 8.855, 22.268], [9.551, 10.268, 21.788], [5.957, 5.046, 19.645], [6.052, 7.741, 21.977], [2.552, 10.268, 21.785], [9.552, 6.263, 23.36], [9.551, 1.02, 23.369], [2.552, 6.264, 23.36], [0.792, 3.768, 20.088], [9.561, 5.052, 19.493], [0.803, 2.164, 23.784], [9.612, 10.14, 19.719], [6.052, 1.017, 23.366], [9.428, 4.637, 14.705], [6.173, 1.839, 14.733], [4.38, 6.337, 19.364], [2.389, 6.186, 17.536], [9.627, 3.373, 18.018], [6.453, 10.336, 15.037], [8.213, 0.951, 19.222], [9.552, 2.489, 21.974], [4.307, 10.22, 23.742], [0.81, 8.965, 20.191], [4.304, 4.968, 23.73], [5.841, 1.553, 18.585], [0.8, 6.22, 19.533], [9.366, 6.296, 17.826], [0.652, 7.554, 17.771], [9.553, 5.016, 21.772], [6.051, 2.488, 21.973], [7.801, 3.603, 22.255], [2.553, 7.742, 21.978], [4.302, 3.928, 20.206], [1.113, 2.413, 18.463], [2.552, 1.019, 23.367], [7.837, 9.048, 20.165], [0.803, 7.408, 23.789], [4.537, 6.957, 14.796], [6.507, 1.36, 12.765], [2.606, 3.818, 18.167], [6.239, 9.1, 18.155], [0.085, 2.277, 13.975], [2.914, 0.519, 16.147], [8.204, 7.491, 12.148], [4.312, 1.648, 15.412], [2.104, 5.584, 13.701], [4.113, 5.176, 13.989], [9.551, 8.892, 18.113], [1.826, 8.093, 13.933], [2.795, 1.055, 18.194], [7.28, 5.306, 15.589], [4.371, 7.724, 17.364], [0.19, 5.033, 13.104], [1.722, 0.172, 14.484], [8.313, 10.168, 11.476], [7.67, 6.283, 19.747], [5.697, 8.706, 14.293], [1.183, 4.033, 11.582], [3.875, 9.342, 15.602]]}, "structure_after_r2SCAN": {"cell_angstrom": [10.5, 10.5, 29.0], "elements": "O Si Si O Si Si O O O O O O O O Si Si O Si O O Si O Si O O O O O O O O O Si Si Si Si O Si O O O O O O O O O Si Si Si O O Si O Si Si Si O O Si O Si O O O O O O O O Si O O O O Hf O Hf Hf O O Hf O O Hf O O O O O O O O O Hf O O O O Hf Hf O Hf Hf Hf O O Hf O Hf O O Hf Hf Hf O Hf O Hf Hf O Hf O O O O O O O O O O O O Hf O O Hf O O Hf Hf O O O O O O O Zr Pr O O Zr O Pr O Pr Pr Zr O O O Zr O O", "tags": "0011110101001001111010101000011110000011100111111000010001011110000010012121122121112112222211121212122112222122222112121111111221211112222112121111111111111111111111", "positions_angstrom": [[3.792, 8.636, 7.598], [7.759, 6.128, 5.865], [8.982, 2.313, 9.351], [6.311, 8.935, 12.148], [0.606, 8.416, 8.988], [9.852, 0.028, 10.919], [2.529, 9.743, 5.668], [4.076, 5.113, 9.772], [0.84, 8.974, 7.472], [10.088, 7.179, 8.935], [9.82, 1.981, 8.0], [0.315, 0.647, 5.98], [1.966, 8.131, 9.851], [5.934, 2.507, 5.574], [5.158, 8.145, 8.339], [2.406, 2.98, 11.41], [8.599, 4.872, 12.072], [3.149, 1.115, 9.051], [6.062, 0.037, 10.095], [5.305, 6.587, 7.956], [1.037, 0.896, 13.139], [7.894, 6.068, 7.476], [4.939, 4.77, 11.088], [7.062, 10.428, 5.528], [8.148, 6.122, 9.88], [6.581, 5.103, 5.416], [7.075, 1.338, 7.726], [5.059, 8.904, 5.291], [7.426, 7.683, 5.456], [4.721, 8.241, 9.881], [3.406, 8.595, 12.134], [7.43, 2.028, 9.836], [7.947, 4.684, 10.639], [0.003, 4.905, 6.003], [1.467, 10.311, 6.753], [2.9, 5.617, 5.798], [6.392, 8.9, 7.596], [5.436, 4.038, 5.882], [3.877, 3.703, 11.852], [5.172, 5.899, 12.18], [8.945, 3.954, 9.499], [0.161, 3.307, 5.85], [8.515, 2.015, 5.677], [6.388, 4.219, 10.596], [2.239, 1.705, 12.409], [9.845, 1.589, 10.516], [2.677, 2.432, 9.891], [6.764, -0.121, 11.576], [6.166, 1.243, 9.03], [7.073, 1.446, 6.108], [10.377, 5.223, 7.602], [4.625, 1.343, 8.306], [3.629, 8.592, 5.962], [7.136, 7.21, 14.156], [6.535, 8.962, 5.957], [9.963, 1.967, 6.38], [4.356, 5.309, 8.221], [0.489, 0.416, 19.259], [9.2, 5.596, 5.282], [2.237, 4.381, 16.253], [3.192, 10.392, 10.094], [3.318, 8.821, 10.551], [10.272, 9.617, 9.693], [1.372, 5.433, 5.33], [4.016, 4.548, 5.21], [2.956, 5.472, 7.423], [5.168, 4.098, 7.497], [2.117, 0.875, 7.827], [0.39, -0.219, 12.118], [3.246, 7.139, 5.39], [9.157, 5.873, 8.455], [0.78, 1.4, 16.214], [4.129, 6.873, 23.315], [4.146, 8.985, 19.465], [0.632, 9.687, 23.27], [6.032, 9.91, 19.095], [1.998, 8.488, 17.537], [0.631, 3.068, 21.78], [4.132, 8.319, 21.793], [3.651, 4.19, 15.58], [5.884, 4.482, 21.298], [2.495, 4.755, 19.229], [6.254, 3.683, 17.406], [6.185, 6.157, 17.292], [4.131, 3.067, 21.782], [5.819, 3.667, 14.117], [10.4, 6.831, 12.76], [5.883, 9.732, 21.308], [0.63, 4.433, 23.255], [7.629, 9.687, 23.269], [7.633, 4.434, 23.255], [2.382, 4.481, 21.299], [7.64, 3.207, 19.569], [0.451, 7.143, 15.454], [2.226, 9.623, 19.155], [7.629, 1.629, 23.311], [0.985, 3.999, 15.305], [7.629, 6.874, 23.313], [7.763, 2.019, 15.698], [5.88, 5.729, 22.885], [7.66, 7.218, 18.094], [4.129, 1.627, 23.313], [0.631, 8.321, 21.795], [9.809, 2.636, 15.417], [7.339, 2.071, 17.823], [2.382, 1.952, 21.498], [9.381, 7.206, 21.503], [7.631, 8.32, 21.794], [9.38, 9.733, 21.313], [5.794, 4.703, 19.087], [5.88, 7.206, 21.502], [2.38, 9.734, 21.31], [9.38, 5.728, 22.885], [9.379, 0.486, 22.894], [2.381, 5.729, 22.885], [0.632, 3.27, 19.684], [9.365, 4.562, 19.087], [0.631, 1.629, 23.31], [9.436, 9.637, 19.268], [5.88, 0.482, 22.892], [9.181, 4.33, 14.558], [6.086, 1.588, 14.437], [4.093, 5.948, 19.064], [2.218, 5.816, 17.042], [9.542, 2.935, 17.586], [6.224, 10.083, 14.722], [8.005, 0.449, 18.884], [9.38, 1.954, 21.499], [4.135, 9.685, 23.267], [0.617, 8.43, 19.723], [4.132, 4.433, 23.255], [5.684, 1.0, 18.036], [0.592, 5.708, 19.03], [9.069, 5.804, 17.382], [0.434, 7.081, 17.349], [9.382, 4.481, 21.297], [5.879, 1.954, 21.499], [7.63, 3.068, 21.78], [2.382, 7.207, 21.503], [4.139, 3.479, 19.675], [0.947, 1.954, 18.123], [2.381, 0.484, 22.893], [7.654, 8.523, 19.72], [0.631, 6.873, 23.314], [4.606, 6.682, 14.814], [6.461, 1.145, 12.506], [2.246, 3.445, 17.614], [6.194, 8.656, 17.615], [-0.13, 1.88, 13.639], [2.88, 0.321, 15.855], [8.246, 7.338, 12.18], [4.204, 1.445, 15.06], [2.224, 5.628, 13.508], [4.128, 4.996, 13.83], [9.344, 8.42, 17.665], [1.763, 7.973, 13.796], [2.666, 0.676, 17.919], [7.15, 5.054, 15.42], [4.174, 7.392, 17.124], [0.272, 4.939, 13.267], [1.658, -0.082, 14.251], [8.382, 10.02, 11.402], [7.615, 5.775, 19.499], [5.492, 8.461, 13.977], [1.15, 3.944, 11.663], [3.7, 9.063, 15.328]]}, "notes_on_the_results": {"known_limit": "Where our DFT code holds a lanthanide's 4f shell in the core, it uses pslibrary's PAW files with an added f projector. That projector was set by agreement with VASP, so a repeat in VASP isn't wholly independent. "}, "run_times": ["melt and quench of 2 cells with the learned potential PET-MAD, 64 runs (166 atoms): 2,256 to 5,454 s each on 4 vCPUs (AMD EPYC, Intel Xeon).", "r²SCAN relaxation in our DFT code, 128 runs (166 atoms): 138 to 1,035 s each on 16 vCPUs (AMD EPYC, Intel Xeon).", "HSE06 single point in our DFT code, 4 runs (166 atoms): 427 to 1,024 s each on 16 vCPUs (AMD EPYC, Intel Xeon)."]}